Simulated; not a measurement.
{"material": "amorphous La₀.₆Lu₀.₄O₁.₅ on monolayer MoS₂", "family": "amorphous insulators on monolayer channels", "design": {"channel": "MoS2", "host": "La", "guest": "Lu", "share": 0.4, "nitrogen": 0}, "what": "one periodic stack of amorphous La₀.₆Lu₀.₄O₁.₅ and monolayer MoS₂, with two interfaces", "formula": "La24Lu16Mo12H8O64S24", "method": "A stack is periodic, with one perfect trigonal prismatic sheet of 12 formula units between the two faces of a film of the insulator. The film was melted and quenched alone by the learned potential PET-MAD, with every mass set to 25 u, and four hydrogens on each face, which extra anions balance (two H₂O in an oxide). Restraints kept it within 21 Å, the anions apart, and each hydrogen on an anion near its face. That potential, with D3's dispersion, laid the sheet on the film and set the stack's height. Then r²SCAN+rVV10 relaxed its atoms for up to about eight steps at Γ, and r²SCAN at one other k-point lined up the sheet and the film's middle by the potentials at their atoms. The insulator's edges are medians over 6 cells of the glass alone, which PET-MAD quenched and r²SCAN relaxed. They are from PBE0 with 1/ε∞ of exact exchange, in one snapshot of PET-MAD's zero-point and 300 K vibrations. The sheet is cut from the 2H crystal, as r²SCAN+rVV10 relaxes that. Its edges are the free sheet's in HSE06, each moved as spin–orbit coupling moves r²SCAN's. The code is our DFT code, but for the crystal, the spin–orbit shifts and the glass's ε∞, which are VASP's.", "check_against_measurements": {"summary": "This method failed its check, against 20 barriers for holes by photoemission on MoS₂ and WS₂ of one or more layers. A change of insulator was 1.31 eV off (root mean square), where 0.5 was allowed and predicting no change gives 1.28. The values were 1.0 eV off, and the worst, one each of TiO₂ and ZnO, 2.5 eV. Three changes of channel on silica were 0.95 eV off, against 0.57. Six conduction edges by internal photoemission were from 0.4 eV too low to 1.4 eV too high. These figures are from before hydrogen was tethered to the anions in the melt. The channel's gap, which the barrier for electrons subtracts, is unchecked, as are the density, the permittivity and the bonds.", "properties": {}}, "caveats": ["The barriers rest on the dipoles of the film's faces, which the potential and the assumed amount of hydrogen set, and the standard errors leave that out. The potential feels no long-range field, and nothing keeps a film unpolarised. So a stack's barriers are for the film's middle, between faces whose own can differ by 2 eV. An insulator that is grown on a sheet may meet it quite differently, and its screening of the sheet's gap isn't included.", "A stack has a gap if r²SCAN gives it over 0.3 eV at its one k-point. The others are averaged in, and the mean is unsound if they are the majority.", "By our own rule, a cell is partly crystallised if its cations' strongest Bragg peak is over half a perfect crystal's. Glassy ones have 0.15 to 0.4 of it, and some lie between.", "The hybrid's gaps of these glasses can miss those of real films by about 2 eV either way. Silica's is 9.9 eV against a measured 8.9 (Afanas'ev and Stesmans, 2000).", "The quick quench leaves defects in some films, such as molecules of water, or silicon with under four anions."], "this_stack": {"electron_barrier_ev": 3.539, "hole_barrier_ev": -0.383, "r2scan_gap_at_one_k_point_ev": 0.751}, "mean_of_all_stacks": {"electron_barrier_ev": 3.672, "hole_barrier_ev": -0.515, "percent_with_a_gap": 87.5}, "partly_crystallised": false, "strongest_bragg_peak_of_the_cations": 0.374, "closest_pair_across_without_hydrogen": {"atoms": "S–O", "angstrom": 2.74}, "hydrogens_on_no_anion": 0, "oxygens_with_two_or_more_hydrogens": 0, "quench_ps": 14.1, "structure_from_learned_potential": {"lattice_angstrom": [[11.0, 0.0, 0.0], [-5.5, 9.526, 0.0], [0.0, 0.0, 24.713]], "sites_fractional": [["Mo", 0.1611, 0.6784, 0.0609], ["S", 0.8286, 0.3453, 0.9971], ["S", 0.8294, 0.3483, 0.1234], ["Mo", 0.3291, 0.0135, 0.061], ["S", 0.9971, 0.6806, 0.997], ["S", 0.9954, 0.6787, 0.1232], ["Mo", 0.1633, 0.1803, 0.0603], ["S", 0.8304, 0.8481, 0.9972], ["S", 0.8289, 0.8467, 0.1234], ["Mo", 0.33, 0.513, 0.0605], ["S", 0.9963, 0.1792, 0.9978], ["S", 0.9966, 0.1797, 0.1236], ["Mo", 0.4964, 0.8452, 0.0609], ["S", 0.1624, 0.5122, 0.9981], ["S", 0.1633, 0.5133, 0.1232], ["Mo", 0.4962, 0.3488, 0.0611], ["S", 0.1641, 0.0141, 0.9975], ["S", 0.1638, 0.0148, 0.1235], ["Mo", 0.6633, 0.6821, 0.0597], ["S", 0.3297, 0.3469, 0.9976], ["S", 0.3275, 0.3468, 0.1234], ["Mo", 0.8299, 0.0128, 0.0608], ["S", 0.4957, 0.6799, 0.9973], ["S", 0.4965, 0.6789, 0.1235], ["Mo", 0.6638, 0.1804, 0.0611], ["S", 0.327, 0.8439, 0.9991], ["S", 0.329, 0.8459, 0.1236], ["Mo", 0.8312, 0.5138, 0.0594], ["S", 0.4973, 0.1836, 0.9993], ["S", 0.4965, 0.1799, 0.1238], ["Mo", 0.9963, 0.8468, 0.0604], ["S", 0.6629, 0.5143, 0.997], ["S", 0.6682, 0.5186, 0.121], ["Mo", 0.9953, 0.3459, 0.0606], ["S", 0.6638, 0.0137, 0.9982], ["S", 0.6632, 0.013, 0.1239], ["O", 0.5333, 0.0936, 0.4621], ["O", 0.3378, 0.9637, 0.5531], ["Lu", 0.1115, 0.0039, 0.7064], ["O", 0.6013, 0.7389, 0.2939], ["O", 0.0642, 0.212, 0.4724], ["O", 0.7689, 0.5947, 0.2727], ["Lu", 0.3219, 0.3163, 0.374], ["La", 0.8077, 0.375, 0.7026], ["O", 0.0452, 0.9696, 0.6192], ["O", 0.6315, 0.9308, 0.8317], ["O", 0.1327, 0.6474, 0.3255], ["La", 0.314, 0.7557, 0.5734], ["La", 0.8606, 0.0283, 0.7881], ["O", 0.7295, 0.7747, 0.6115], ["Lu", 0.5148, 0.389, 0.655], ["La", 0.3384, 0.6414, 0.3291], ["O", 0.4626, 0.0282, 0.9024], ["O", 0.7973, 0.0345, 0.552], ["O", 0.5139, 0.5478, 0.7172], ["O", 0.6772, 0.2466, 0.3118], ["O", 0.3346, 0.51, 0.4096], ["La", 0.3139, 0.399, 0.5235], ["O", 0.3064, 0.6418, 0.6567], ["O", 0.0928, 0.5288, 0.4929], ["O", 0.6783, 0.8006, 0.4339], ["La", 0.0849, 0.2206, 0.2682], ["O", 0.0926, 0.3089, 0.5905], ["Lu", 0.5516, 0.5279, 0.28], ["O", 0.2892, 0.2164, 0.6753], ["O", 0.7531, 0.1725, 0.7576], ["La", 0.9175, 0.995, 0.408], ["Lu", 0.5722, 0.9271, 0.4372], ["Lu", 0.5693, 0.574, 0.4286], ["Lu", 0.8422, 0.8133, 0.2845], ["La", 0.6595, 0.1509, 0.8479], ["Lu", 0.6747, 0.4613, 0.5378], ["O", 0.9258, 0.9035, 0.495], ["O", 0.0238, 0.8475, 0.2391], ["La", 0.4534, 0.1732, 0.2718], ["Lu", 0.2896, 0.0828, 0.6079], ["Lu", 0.9132, 0.7214, 0.783], ["O", 0.394, 0.5175, 0.8186], ["O", 0.2316, 0.6276, 0.8742], ["O", 0.2372, 0.1633, 0.54], ["La", 0.647, 0.0027, 0.3061], ["O", 0.2032, 0.0879, 0.2686], ["La", 0.5129, 0.0147, 0.7151], ["Lu", 0.5403, 0.7371, 0.7863], ["O", 0.9275, 0.2313, 0.8558], ["La", 0.3094, 0.8646, 0.8377], ["O", 0.5819, 0.3154, 0.7222], ["O", 0.5113, 0.3734, 0.22], ["O", 0.4572, 0.855, 0.3682], ["La", 0.3132, 0.0686, 0.468], ["La", 0.9674, 0.6604, 0.4518], ["O", 0.8165, 0.4807, 0.7986], ["La", 0.9583, 0.4326, 0.5695], ["O", 0.9518, 0.8317, 0.3559], ["O", 0.4085, 0.4844, 0.6123], ["O", 0.3777, 0.7937, 0.7589], ["La", 0.6098, 0.102, 0.5564], ["O", 0.0097, 0.387, 0.2462], ["O", 0.7613, 0.0844, 0.3978], ["O", 0.7209, 0.5177, 0.4494], ["O", 0.5479, 0.4417, 0.3558], ["O", 0.8707, 0.0226, 0.2887], ["La", 0.1963, 0.8851, 0.3343], ["O", 0.3574, 0.1349, 0.3668], ["O", 0.5046, 0.2552, 0.5878], ["Lu", 0.7018, 0.8088, 0.5257], ["La", 0.0332, 0.4815, 0.8175], ["O", 0.777, 0.2218, 0.633], ["La", 0.6461, 0.2992, 0.4057], ["La", 0.567, 0.4473, 0.7911], ["O", 0.1017, 0.7103, 0.794], ["O", 0.0951, 0.227, 0.3604], ["O", 0.7593, 0.3268, 0.5173], ["O", 0.2766, 0.9428, 0.681], ["O", 0.89, 0.6257, 0.5396], ["O", 0.9982, 0.124, 0.7097], ["O", 0.06, 0.4772, 0.7266], ["La", 0.8926, 0.4888, 0.296], ["Lu", 0.5298, 0.6988, 0.6558], ["Lu", 0.9107, 0.7241, 0.6178], ["O", 0.0199, 0.9454, 0.7872], ["La", 0.8089, 0.0239, 0.6468], ["La", 0.1992, 0.3781, 0.673], ["O", 0.9745, 0.7533, 0.7026], ["O", 0.8907, 0.4475, 0.3893], ["O", 0.4164, 0.3268, 0.4549], ["Lu", 0.0166, 0.0889, 0.5438], ["O", 0.3221, 0.4216, 0.2959], ["O", 0.5618, 0.5773, 0.5158], ["O", 0.6647, 0.869, 0.7192], ["O", 0.7076, 0.6861, 0.8033], ["O", 0.5365, 0.9089, 0.6287], ["O", 0.7375, 0.5008, 0.6292], ["O", 0.1752, 0.8583, 0.4271], ["O", 0.5159, 0.8366, 0.5169], ["O", 0.0765, 0.6536, 0.62], ["Lu", 0.1727, 0.7077, 0.7022], ["O", 0.4617, 0.0768, 0.7986], ["O", 0.4271, 0.9635, 0.2729], ["La", 0.0398, 0.3667, 0.4215], ["H", 0.572, 0.4068, 0.1888], ["H", 0.0468, 0.4316, 0.2116], ["H", 0.019, 0.8164, 0.2024], ["H", 0.1381, 0.0008, 0.2474], ["H", 0.4692, 0.9944, 0.9375], ["H", 0.2366, 0.6072, 0.9119], ["H", 0.3506, 0.5219, 0.8519], ["H", 0.9585, 0.2188, 0.891]]}, "structure_after_r2scan": {"lattice_angstrom": [[11.0, 0.0, 0.0], [-5.5, 9.526, 0.0], [0.0, 0.0, 24.713]], "sites_fractional": [["Mo", 0.1863, 0.6867, 0.0621], ["S", 0.8527, 0.3519, 0.9974], ["S", 0.8503, 0.3541, 0.1239], ["Mo", 0.353, 0.0194, 0.0611], ["S", 0.0218, 0.6872, 0.9973], ["S", 0.0181, 0.6861, 0.1241], ["Mo", 0.1868, 0.1864, 0.0613], ["S", 0.8536, 0.8549, 0.9974], ["S", 0.8535, 0.8529, 0.1244], ["Mo", 0.3536, 0.5191, 0.0621], ["S", 0.0193, 0.1865, 0.9986], ["S", 0.02, 0.1857, 0.1251], ["Mo", 0.5185, 0.8525, 0.0617], ["S", 0.186, 0.5183, 0.0002], ["S", 0.1865, 0.5197, 0.1252], ["Mo", 0.5194, 0.3536, 0.0616], ["S", 0.1874, 0.0204, 0.9975], ["S", 0.1857, 0.0183, 0.1238], ["Mo", 0.6869, 0.6885, 0.0603], ["S", 0.3531, 0.3536, 0.9982], ["S", 0.3529, 0.3516, 0.1252], ["Mo", 0.8529, 0.0196, 0.0617], ["S", 0.5179, 0.6861, 0.998], ["S", 0.521, 0.6867, 0.1249], ["Mo", 0.6849, 0.1865, 0.0611], ["S", 0.3509, 0.8512, 0.9988], ["S", 0.3527, 0.8535, 0.1254], ["Mo", 0.8536, 0.5204, 0.0597], ["S", 0.5188, 0.188, 0.9985], ["S", 0.5185, 0.1858, 0.1246], ["Mo", 0.0198, 0.8533, 0.0604], ["S", 0.6855, 0.5202, 0.997], ["S", 0.6895, 0.5236, 0.1219], ["Mo", 0.0181, 0.3521, 0.0621], ["S", 0.6861, 0.0194, 0.9986], ["S", 0.6857, 0.0202, 0.1249], ["O", 0.5128, 0.0783, 0.4596], ["O", 0.3205, 0.9618, 0.5512], ["Lu", 0.0976, 0.0037, 0.7073], ["O", 0.6129, 0.7297, 0.2915], ["O", 0.0344, 0.229, 0.4721], ["O", 0.7887, 0.5959, 0.2747], ["Lu", 0.3166, 0.3091, 0.371], ["La", 0.803, 0.3884, 0.6972], ["O", 0.0238, 0.9666, 0.6204], ["O", 0.6011, 0.9303, 0.8281], ["O", 0.1368, 0.6122, 0.3253], ["La", 0.2878, 0.7439, 0.569], ["La", 0.8401, 0.0228, 0.788], ["O", 0.7121, 0.7727, 0.6104], ["Lu", 0.4958, 0.3833, 0.6574], ["La", 0.3505, 0.6293, 0.3135], ["O", 0.4837, 0.0354, 0.9062], ["O", 0.7791, 0.029, 0.5498], ["O", 0.4917, 0.5505, 0.7196], ["O", 0.677, 0.2385, 0.3086], ["O", 0.344, 0.5229, 0.3964], ["La", 0.3012, 0.4, 0.529], ["O", 0.2905, 0.6438, 0.6536], ["O", 0.1569, 0.5333, 0.5114], ["O", 0.6569, 0.7898, 0.4342], ["La", 0.0843, 0.2215, 0.2675], ["O", 0.0682, 0.2889, 0.5953], ["Lu", 0.5698, 0.5206, 0.2804], ["O", 0.275, 0.2111, 0.6771], ["O", 0.7357, 0.1713, 0.7518], ["La", 0.9064, 0.0314, 0.4061], ["Lu", 0.5317, 0.8972, 0.4331], ["Lu", 0.5551, 0.5623, 0.4284], ["Lu", 0.8549, 0.8135, 0.2937], ["La", 0.6461, 0.1784, 0.8336], ["Lu", 0.6637, 0.4591, 0.5396], ["O", 0.9207, 0.9123, 0.4876], ["O", 0.0519, 0.8417, 0.2577], ["La", 0.4427, 0.1745, 0.2746], ["Lu", 0.2698, 0.0778, 0.6062], ["Lu", 0.9106, 0.7282, 0.787], ["O", 0.401, 0.5322, 0.8295], ["O", 0.2231, 0.619, 0.8785], ["O", 0.2166, 0.1562, 0.537], ["La", 0.6405, 0.0022, 0.3026], ["O", 0.2111, 0.1142, 0.2386], ["La", 0.4935, 0.0052, 0.7104], ["Lu", 0.5269, 0.7373, 0.7845], ["O", 0.8984, 0.2267, 0.8557], ["La", 0.3188, 0.8621, 0.8389], ["O", 0.5794, 0.3285, 0.7258], ["O", 0.5484, 0.3769, 0.2161], ["O", 0.4276, 0.8376, 0.3589], ["La", 0.2961, 0.0629, 0.4668], ["La", 0.9343, 0.7121, 0.4513], ["O", 0.8032, 0.4777, 0.8066], ["La", 0.9481, 0.4136, 0.5652], ["O", 0.9452, 0.8421, 0.3688], ["O", 0.3923, 0.4811, 0.6151], ["O", 0.3617, 0.7847, 0.7561], ["La", 0.5902, 0.0916, 0.555], ["O", 0.9969, 0.3721, 0.2365], ["O", 0.713, 0.06, 0.3916], ["O", 0.7097, 0.51, 0.4492], ["O", 0.5453, 0.4225, 0.3545], ["O", 0.8739, 0.0197, 0.2924], ["La", 0.2121, 0.8577, 0.34], ["O", 0.3147, 0.1105, 0.3612], ["O", 0.486, 0.2541, 0.5883], ["Lu", 0.6823, 0.8058, 0.5248], ["La", 0.0197, 0.4824, 0.8205], ["O", 0.7712, 0.2305, 0.6295], ["La", 0.6646, 0.2923, 0.4129], ["La", 0.5615, 0.4624, 0.793], ["O", 0.0967, 0.7142, 0.7994], ["O", 0.0946, 0.2494, 0.3598], ["O", 0.7404, 0.3194, 0.514], ["O", 0.2554, 0.9323, 0.6769], ["O", 0.8754, 0.6367, 0.5397], ["O", 0.9862, 0.1253, 0.7119], ["O", 0.0509, 0.4739, 0.7311], ["La", 0.8907, 0.4667, 0.2995], ["Lu", 0.5149, 0.6999, 0.6549], ["Lu", 0.8897, 0.7181, 0.6205], ["O", 0.0076, 0.9486, 0.7884], ["La", 0.8023, 0.0281, 0.6458], ["La", 0.1818, 0.3747, 0.676], ["O", 0.9604, 0.7463, 0.7056], ["O", 0.8998, 0.4402, 0.3926], ["O", 0.3911, 0.3234, 0.4522], ["Lu", 0.0006, 0.0935, 0.5406], ["O", 0.3328, 0.4055, 0.2865], ["O", 0.5487, 0.5706, 0.5156], ["O", 0.6543, 0.8703, 0.7182], ["O", 0.7055, 0.7012, 0.8029], ["O", 0.53, 0.9137, 0.6286], ["O", 0.7146, 0.5008, 0.6297], ["O", 0.1771, 0.8317, 0.4317], ["O", 0.4952, 0.8262, 0.517], ["O", 0.0284, 0.6086, 0.6261], ["Lu", 0.1561, 0.7006, 0.7021], ["O", 0.4336, 0.07, 0.7956], ["O", 0.423, 0.9688, 0.2674], ["La", 0.0962, 0.4361, 0.4217], ["H", 0.6416, 0.4124, 0.2022], ["H", 0.0487, 0.4345, 0.2071], ["H", 0.039, 0.7846, 0.2263], ["H", 0.1534, 0.0111, 0.2389], ["H", 0.5267, 0.9861, 0.9223], ["H", 0.233, 0.5962, 0.9153], ["H", 0.3389, 0.5415, 0.8547], ["H", 0.9265, 0.2128, 0.8911]]}, "definitions": "The barrier for holes is the channel's valence edge less the insulator's, and that for electrons is the insulator's conduction edge less the channel's. By our own rule, the glass's valence edge passes over one filled level for every 20 anions, which in oxides usually puts it 0.2 to 0.7 eV under the highest, and with nitrogen can put it further. Its conduction edge passes over up to as many empty levels that are spread over fewer than ten atoms.", "run_times": ["r²SCAN and HSE06 on the channel in our DFT code, 2 runs (3 to 12 atoms): 8 to 30 s each on 16 vCPUs (AMD EPYC, Intel Xeon).", "melt, quench and vibrations of the glass with PET-MAD, 6 runs (95 atoms): 1,756 to 2,484 s each on 4 vCPUs (AMD EPYC).", "r²SCAN relaxation of the glass in our DFT code, 6 runs (95 atoms): 167 to 783 s each on 16 vCPUs (AMD EPYC).", "levels of the glass in our DFT code, once with HSE06 and twice with dielectric-dependent PBE0, 6 runs (95 atoms): 409 to 747 s each on 16 vCPUs (AMD EPYC, Intel Xeon).", "melt and quench of the film with PET-MAD, 16 runs (112 atoms): 1,248 to 2,432 s each on 4 vCPUs (AMD EPYC).", "relaxation of the sheet on the film with PET-MAD and D3, 16 runs (148 atoms): 366 to 640 s each on 4 vCPUs (AMD EPYC).", "r²SCAN+rVV10 relaxation of the stack in our DFT code, 16 runs (148 atoms): 103 to 236 s each on 16 vCPUs (AMD EPYC, Intel Xeon)."]}